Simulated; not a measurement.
{"formula": "Ba2MnBr6", "space_group": "P2_1/c", "property": "orbital make-up of the electronic states", "method": {"name": "r²SCAN+U+rVV10 (U = 1.7 eV on Mn), with Löwdin's projections of the states", "program": "our DFT code", "known_error": "In our tests on eleven compounds of Cr to Ni, VASP's U, which acts on other orbitals than our DFT code's, gave the d states 1 to 9 points more of the valence edge, in one made the lowest empty state another band's, and moved the d states' centre up by up to 0.4 eV and the anion's p down by up to 0.6 in the five where those were compared, while another choice of orbitals often changes a share by 10 to 60% of itself."}, "notes": ["Our DFT code projects the states on free atoms' orbitals, made orthogonal by Löwdin's method, and our own script averages over energy, so counts and shares are approximate.", "A shell's centre is the mean energy of the middle 80% of its filled states, over all its element's atoms, and its marks are the means around their 10% and 90% points. Its count includes its share of the bonds, so a formally empty shell has one too.", "Energies are from the valence-band top, and states are counted down to −12 eV, or −17 for Ba 5p and Br 4p. A shell may have gaps between its marks, so its centre is a mean and needn't be a level. Weight in a distant band can pull a mark far out, and the centre too.", "The U lowers the filled states of the shell that it acts on and raises the empty ones, so these figures depend on its size.", "The shares of the highest filled and the lowest empty state are means over any states that are degenerate with them. Those within 0.3 eV can differ, since a flatter band nearby can outweigh that state.", "The rest of the states lies in shells that aren't named, such as most elements' outer s, or in no orbital, as between the atoms. Most metals' empty p shells aren't projected on, so their neighbours' counts and shares take in part of that weight.", "The empty d shell of Ba is projected on for the shares, and not for the counts.", "The d shell of Ba is wide enough to take in part of the neighbours' states, so its weight in the filled states can be too high.", "These states are calculated without spin–orbit coupling, which would split Ba 5p and Br 4p.", "The remaining notes are on the crystal's structure and ground state.", "In our tests on five chlorides and bromides, the gap in r²SCAN with a U was up to 1.5 eV too narrow.", "r²SCAN+U+rVV10 can choose the wrong magnetic order, or give one to a crystal that really has none."], "structure": {"cell": {"a": 6.917, "b": 8.281, "c": 12.081, "beta": 123.49}, "sites": [["Ba", "4e", 0.2873, 0.106, 0.7427], ["Mn", "2a", 0, 0, 0], ["Br", "4e", 0.1621, 0.0194, 0.2555], ["Br", "4e", 0.2101, 0.7032, 0.049], ["Br", "4e", 0.3734, 0.1672, 0.0471]], "relaxed_in": "r²SCAN+U+rVV10 (U = 1.7 eV on Mn)", "starting_structure": "a calculated one from the Alexandria database"}, "values": {"filled_shells": {"Ba 5p": {"electrons_per_atom": 6.0, "centre_eV": -11.76, "lower_mark_eV": -12.2, "upper_mark_eV": -11.6}, "Mn 3d": {"electrons_per_atom": 5.2, "centre_eV": -3.12, "lower_mark_eV": -3.8, "upper_mark_eV": -1.0}, "Br 4p": {"electrons_per_atom": 5.7, "centre_eV": -1.8, "lower_mark_eV": -3.2, "upper_mark_eV": -0.8}}, "shares_within_0.3_eV_of_the_valence_band_top_percent": {"Br 4p": 76, "Mn 3d": 21, "Ba 5d": 1, "the rest": 1}, "shares_within_0.3_eV_of_the_conduction_band_bottom_percent": {"Mn 3d": 78, "Ba 5d": 11, "Br 4p": 3, "the rest": 7}, "shares_of_the_highest_filled_state_percent": {"Br 4p": 76, "Mn 3d": 22, "Ba 5d": 2, "the rest": 1}, "shares_of_the_lowest_empty_state_percent": {"Mn 3d": 66, "Ba 5d": 22, "Br 4p": 2, "the rest": 10}}, "ground_state": {"method": "r²SCAN+U+rVV10", "program": "our DFT code", "energy_above_hull_meV_per_atom": 5, "magnetic_order": "antiferromagnetic"}, "notes_on_the_results": {"notes": ["The highest energy at which Ba 5p holds most of the states is −11.51 eV, and the next band begins 7.55 eV above that."]}, "run_times": {"this_property": ["Our DFT code, r²SCAN+U+rVV10 single point with density of states, 2 runs (18 atoms, 36 k-points, 336-point k-mesh for the density of states, spin-polarised): 2.2 to 3.9 min each on 16 vCPUs (AMD EPYC).", "Of these, the runs added for the analysis of the shells (methods run: r²SCAN+U+rVV10) used 62 vCPU-minutes.", "Of these, the runs added for the analysis of the band edges (methods run: r²SCAN+U+rVV10) used 35 vCPU-minutes.", "A calculation may also rest on runs that weren't added for it."]}}